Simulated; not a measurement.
{"formula": "C5H5AgN2O2", "space_group": "P2_1/c", "property": "orbital make-up of the electronic states", "method": {"name": "r²SCAN+rVV10, with Löwdin's projections of the states", "program": "our DFT code", "known_error": "In our tests on 61 crystals, our DFT code and VASP agreed within 0.05 eV on a centre and 1 point on a share nine times in ten, but another choice of orbitals often changes a share by 10 to 60% of itself, and typically moves a centre by 0.1 eV, or by 0.3 for an early metal's d and 0.7 for a metal's p."}, "notes": ["Our DFT code projects the states on free atoms' orbitals, made orthogonal by Löwdin's method, and our own script averages over energy, so counts and shares are approximate.", "A shell's centre is the mean energy of the middle 80% of its filled states, over all its element's atoms, and its marks are the means around their 10% and 90% points. Its count includes its share of the bonds, so a formally empty shell has one too.", "Energies are from the valence-band top, and states are counted down to −12 eV. A shell may have gaps between its marks, so its centre is a mean and needn't be a level. Weight in a distant band can pull a mark far out, and the centre too.", "The shares of the highest filled and the lowest empty state are means over any states that are degenerate with them. Those within 0.3 eV can differ, since a flatter band nearby can outweigh that state.", "The remaining notes are on the crystal's structure and ground state.", "r²SCAN+rVV10 puts Cu's and Ag's filled d levels too high, so such a compound's gap is typically 0.6 to 1.1 eV too narrow, and can close."], "caution": "Some of these results are doubtful; see the notes after them.", "values": {"filled_shells": {"Ag 4d": {"electrons_per_atom": 9.8, "centre_eV": -1.97, "lower_mark_eV": -3.5, "upper_mark_eV": -0.7}, "C 2p": {"electrons_per_atom": 2.6, "centre_eV": -5.84, "lower_mark_eV": -10.1, "upper_mark_eV": -1.2}, "O 2p": {"electrons_per_atom": 4.7, "centre_eV": -3.73, "lower_mark_eV": -7.4, "upper_mark_eV": -0.9}, "N 2p": {"electrons_per_atom": 3.4, "centre_eV": -5.56, "lower_mark_eV": -10.4, "upper_mark_eV": -1.8}, "H 1s": {"electrons_per_atom": 0.7, "centre_eV": -6.76, "lower_mark_eV": -10.2, "upper_mark_eV": -4.2}}, "shares_within_0.3_eV_of_the_valence_band_top_percent": {"Ag 4d": 52, "O 2p": 24, "N 2p": 9, "C 2p": 5, "the rest": 10}, "shares_within_0.3_eV_of_the_conduction_band_bottom_percent": {"C 2p": 18, "N 2p": 8, "O 2p": 7, "Ag 4d": 6, "H 1s": 3, "the rest": 58}, "shares_of_the_highest_filled_state_percent": {"Ag 4d": 49, "O 2p": 29, "N 2p": 10, "C 2p": 5, "the rest": 8}, "shares_of_the_lowest_empty_state_percent": {"C 2p": 18, "N 2p": 7, "Ag 4d": 7, "O 2p": 7, "H 1s": 2, "the rest": 59}}, "structure": {"cell": {"a": 8.818, "b": 12.943, "c": 5.13, "beta": 105.57}, "sites": [["Ag", "4e", 0.2286, 0.1875, 0.312], ["C", "4e", 0.0097, 0.1281, 0.8155], ["C", "4e", 0.1296, 0.5947, 0.9143], ["C", "4e", 0.339, 0.5707, 0.6673], ["C", "4e", 0.4048, 0.6582, 0.0484], ["C", "4e", 0.4948, 0.5969, 0.7277], ["O", "4e", 0.012, 0.6601, 0.4652], ["O", "4e", 0.1415, 0.1193, 0.7667], ["N", "4e", 0.2839, 0.6105, 0.8722], ["N", "4e", 0.4654, 0.1515, 0.5337], ["H", "4e", 0.1158, 0.5124, 0.9535], ["H", "4e", 0.1237, 0.6366, 0.0959], ["H", "4e", 0.2631, 0.5279, 0.503], ["H", "4e", 0.394, 0.694, 0.232], ["H", "4e", 0.4194, 0.0831, 0.8834]], "relaxed_in": "r²SCAN+rVV10", "starting_structure": "a measured one from the Crystallography Open Database"}, "ground_state": {"method": "r²SCAN+rVV10", "program": "our DFT code", "energy_above_hull_meV_per_atom": 234, "magnetic_order": "none"}, "notes_on_the_results": {"notes": ["What a shell has below the lowest energy that is counted, as in the 2s bands of N, O and F, is left out, so its count can be short. That limit may run through a band here, so the marks and centres of C 2p, N 2p and H 1s may depend on it.", "The rest of the states lies in shells that aren't named, such as most elements' outer s, or in no orbital, as between the atoms. At the conduction-band bottom it is so large that the named shells are a poor description. Most metals' empty p shells aren't projected on, so their neighbours' counts and shares take in part of that weight.", "The remaining notes are on the crystal's structure and ground state.", "Its volume ends 6% smaller than in the measured structure from which it began. The calculation leaves out thermal and zero-point expansion."]}, "run_times": {"this_property": ["Our DFT code, r²SCAN+rVV10 single point with density of states (60 atoms, 45 k-points, 385-point k-mesh for the density of states): 1.8 min on 16 vCPUs (AMD EPYC)."]}}